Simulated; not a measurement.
{"formula": "Sr2GaAlSe5", "space_group": "Cmc2_1", "property": "point defect", "of": {"defect": "Mg on Al's site"}, "method": {"name": "r²SCAN+rVV10 supercell at one k-point, searched from several starting structures in PBEsol, corrected for its size, and set against HSE06's band edges", "program": "VASP 6.6.1, with our DFT code for the band edges and the permittivity, and pydefect 0.10.1 for the correction", "known_error": "Twenty-four acceptors' levels were 0.26 eV from measured ones on average, and mostly too deep, and localised holes were up to 0.8 eV too deep; formation energies were 0.5 eV off for Schottky and Frenkel pairs, nearly all in halides, and a like calculation of neutral oxygen vacancies was 0.8 eV off."}, "notes": ["Charges from +1 to −1 were calculated, in a supercell of 54 atoms whose images lie 11.0 Å apart. There, at one mean-value k-point, away from Γ, VASP relaxed nine defect structures with PBEsol, and then, with r²SCAN+rVV10, the best at each charge that the defect held. A relaxation stops, often at its first step in the second functional, once it is predicted to gain under 4 meV more in the first or 8 meV in the second, and that gain is counted. One that runs out of steps may have up to 50 meV left. The size correction (after Kumagai and Oba) uses a static permittivity of 12.5 to 16.3 by axis.", "Only the nearest neighbours are listed, so longer bonds may be left out.", "The remaining notes are on the crystal's structure and ground state.", "The gap in r²SCAN+rVV10 is typically 20 to 30% too narrow, by our tests."], "caution": "Some of these results are doubtful; see the notes after them.", "structure": {"cell": {"a": 3.889, "b": 18.713, "c": 12.404}, "sites": [["Sr", "4a", 0, 0.1156, 0], ["Sr", "4a", 0, 0.1231, 0.3794], ["Ga", "4a", 0, 0.4371, 0.2329], ["Al", "4a", 0, 0.2265, 0.6575], ["Se", "4a", 0, 0.0429, 0.6222], ["Se", "4a", 0, 0.2835, 0.0216], ["Se", "4a", 0, 0.3114, 0.2926], ["Se", "4a", 0, 0.3525, 0.687], ["Se", "4a", 0, 0.4956, 0.4007]], "relaxed_in": "r²SCAN+rVV10", "starting_structure": "a calculated one from the Alexandria database"}, "values": {"host_band_gap_eV": 2.27, "stable_charges": [0, -1], "further_charges_may_be_stable": true, "transition_levels": [{"charges": "0/-1", "above_valence_band_eV": 0.39, "below_conduction_band_eV": 1.88, "kind": "hole localised at the defect"}], "formation_energy_with_fermi_level_at_valence_band_top_eV": {"+1": 0.58, "0": 0.24, "-1": 0.63}, "formation_energy_with_fermi_level_in_mid_gap_eV": -0.5, "growth_for_these_energies": {"favours_the_defect": "most", "chemical_potentials_from_elements_at_0_K_eV": {"Mg": -2.88, "Al": -2.65}, "in_equilibrium_with": ["the phases into which the crystal would decompose, in its place", "solid SrSe from the Materials Project", "solid SrAl₂Se₄ from the Materials Project", "solid MgSe from the Materials Project", "solid MgSe₂ from the Materials Project"]}, "unpaired_electrons": {"0": 1, "-1": 0}, "capture_of_a_carrier": {"charge_before": 0, "captures": "electron", "zero_phonon_line_eV": 1.88, "relaxation_energy_eV": 0.71, "mean_phonon_energy_meV": 23, "huang_rhys_factor": 30.8, "classical_barrier_to_nonradiative_capture_eV": 0.49, "emission_peak_if_radiative_eV": 1.17, "emission_width_at_300_K_eV": 0.46}}, "ground_state": {"method": "r²SCAN+rVV10", "program": "our DFT code", "energy_above_hull_meV_per_atom": 67, "magnetic_order": "none"}, "notes_on_the_results": {"notes": ["Aligned by the mean electrostatic potential, HSE06's valence-band top lies 0.32 eV below r²SCAN+rVV10's, and its conduction-band bottom 0.17 eV above r²SCAN+rVV10's, whose gap is 1.77 eV with the supercell's settings. Unless it is said below, a deep level stays put while those edges move, so its depth changes by that edge's shift.", "At the level (0/−1) the hole is localised on a pair of Se that were 3.55 Å apart. Its energy is taken from the orbital that it empties, in the distorted cell with that orbital filled, since r²SCAN would spread it out, and moves with the valence-band top from r²SCAN to HSE06. It isn't known whether the defect can turn positive, since no starting structure put a second hole into the first one's distortion.", "At a charge of −1, it has 5 Se at 2.55 to 2.80 Å, where Al had 5 Se at 2.39 to 2.66 Å. At a charge of 0 the defect has the localised hole. It is shared by two Se, which close from 3.55 to 3.15 Å and hold 44% and 32% of its orbital.", "At a charge of +1 it or the atoms near it can rearrange, but the best such structure that was found misses being stable by 0.33 eV where it comes nearest: it has 6 Se at 2.58 to 2.93 Å, where Al had 5 Se at 2.39 to 2.66 Å, and lies 0.7 Å off the site, and one Se atom has moved 0.8 Å off its site, and two Se have formed a bond of 2.46 Å.", "These energies put the crystal 67 meV per atom above its competing phases of other formulas, so it is taken as level with them, which narrows the chemical potentials' range or fixes them.", "At a charge of 0 the defect can capture an electron from the conduction-band bottom, which frees 1.88 eV. The atoms then move, by 4.2 amu^½ Å in mass-weighted distance, and give 0.71 eV to phonons, so the emission peaks at 1.17 eV. Of that relaxation, 0.16 eV is the correction for the cell's size, mostly for the ions' polarisation beyond it. The motion and its forces are only those within the cell. By the forces that set off that motion, the phonons' mean energy is 23 meV, and so the Huang–Rhys factor is 31. That makes the band 0.30 eV wide at half its height in the cold, and 0.46 eV at 300 K. The two states' parabolas cross 0.49 eV up, which is the classical barrier to capture without light. Any error in HSE06's gap passes into these energies. Stiff modes rule the phonons' mean energy, so the Huang–Rhys factor is a lower bound. In our tests in GaN, this method's emission peaks were 0.15 to 0.9 eV too low.", "With the Fermi level less than 1.63 eV below the conduction-band bottom its energy is below zero, so it would form until it had pushed the Fermi level back. No growth is in equilibrium with so unstable a crystal. Its own atoms' chemical potentials are on average 0.07 eV higher than those that are used, and one element's may be many times that, which would shift the formation energies, but not the levels."]}, "run_times": {"this_property": ["Our DFT code, r²SCAN single point, 2 runs (18 atoms): 13 s (20 k-points) and 39 s (80 k-points) on 4 vCPUs (AMD EPYC).", "Our DFT code, r²SCAN single point with band energies (18 atoms, 20 k-points, bands at 48 k-points): 17 s on 16 vCPUs (AMD EPYC).", "Our DFT code, r²SCAN single point with band energies, 2 runs (18 atoms): 20 s (20 k-points, bands at 8 k-points) and 31 s (81 k-points, bands at 4 k-points) on 4 vCPUs (AMD EPYC).", "Our DFT code, HSE06 single point with band energies (18 atoms, 20 k-points, bands at 1 k-point): 3.3 min on 16 vCPUs (AMD EPYC).", "Our DFT code, r²SCAN DFPT Γ-point phonons, permittivity and Born charges with their ground state (18 atoms, 40 k-points, further k-points of its own for the field's response): 2.8 min on 16 vCPUs (AMD EPYC).", "pydefect, finite-size charge corrections, 16 runs: 2 to 4 s each on 4 vCPUs, summing to 46 s.", "Its runs, timed or not, include those on the perfect crystal, and any on an element, but not those behind its hull of competing phases."]}}